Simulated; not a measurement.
{"step": "Ni(acac)2* + H* → Ni(acac)* + Hacac*", "covered_by": "H*, 4 in the cell, or 2.6 a nm²", "abbreviations": {"Hacac": "acetylacetone (enol), C5H8O2", "acac": "acetylacetonate, C5H7O2"}, "face": "NiSi(111)", "about": "Part of a network of reactions for the thermal atomic layer deposition of NiSi on itself. The slab was cut from the crystal at rev-vdW-DF2's lattice (a = 5.156, b = 3.364, c = 5.600 Å), and is 8.2 Å thick, with its lowest 57% of atoms held and Ni and Si outermost. In rev-vdW-DF2 it had the lowest surface energy, by only 1 to 3%, of 39 endings of 9 low-index faces that aren't polar, each in its smallest cell, at chemical potentials midway between those of the film's equilibria with its two neighbouring solids. In rev-vdW-DF2's tests of this slab with Cl, CO and an adatom, a finer k-mesh than the energies' moved an energy of adsorption by up to 0.01 eV (0.8%), a wider cell (where the site was the same) by 0.009 eV (0.7%), and more held layers by 0.03 eV (2.3%), where the percentages are of those energies' mean size.", "method": "Plane-wave PAW DFT in our DFT code. rev-vdW-DF2 made the structures and vibrations, from starts that learned potentials proposed, and r²SCAN+rVV10, optB88-vdW and RPBE are single points on those structures. optB88-vdW is close kin to rev-vdW-DF2, so their agreement shows little. RPBE has no dispersion, so it binds large fragments too weakly, to the slab and to each other. A star marks what is adsorbed. Energies are electronic, with no zero-point energy unless they say so. PET-MAD ran with D3 dispersion. The slab is Ni56Si64, with its lowest 68 atoms held, in a cell of 1.54 nm² by 27.5 Å, with a dipole correction. Its k-mesh is 2×2 shifted for structures and 3×3 shifted for energies, which are extrapolated from a Gaussian smearing of 0.2 eV. Each energy had a search for lower electronic states. rev-vdW-DF2's also tested for a magnet, and the other methods have spin only where it found one. In a bond or a structure the slab's atoms are marked (s) and the layer's (l), and z is from the slab's highest atom under the layer alone. Atoms count as bonded within 1.22 times the sum of their covalent radii plus 0.1 Å, and hollows of different stacking aren't told apart. Wavenumbers are with the slab held still, so by the reduced mass the stretch of a bond to one of its atoms is too low, by up to about half where that atom is much the lighter. The layer is held still too, so the stretch of a heavy atom's bond to one of its light atoms can be several times too low. The layer's copies are spectators, and whatever the equation names is added to them. Every structure has that same count, which stay whole on the slab but are arranged anew, and its energy is taken against the layer alone, as its own search arranged it, which needn't be the lowest way. What is added can squeeze the spectators into the rest of a small cell, which can cost more than on a wide face at this coverage. Only a metal atom that is added, bare or in a complex, may bond to spectators, and not if one of its ligands is their like. Any other bond to one counts as another species, and so as another step. Whether such a layer would form, or last at a process's temperature, isn't tested here. Each reactant and product is at its lowest found, in a cell of its own with the whole layer. But Ni(acac)2* was sought by landing the free molecule, so a lower form may lie behind a barrier. A path may pass through such a form, and the values still count from the given one.", "the_layer_alone_in_rev-vdW-DF2": {"copies_by_their_bonds": {"H to 1 Si": 4}}, "search": "The learned potential PET-MAD began 64 scans, and refined the lowest. Another search began from a low pose of Ni(acac)2* that DFT had relaxed. DFT tried only the lowest few paths, and a lower one may exist. Moves between sites, of the spectators too, are taken to be faster than the step.", "known_errors": ["Against 15 barriers of small molecules on Ru, Rh, Ir and NiAl, derived from measurements (three are those of functionals that match molecular beams, one of them RPBE), the mean absolute error was 0.41 eV (46% of the mean size) in rev-vdW-DF2, 0.50 (55%) in r²SCAN+rVV10, 0.35 (39%) in optB88-vdW and 0.16 (18%) in RPBE. On average rev-vdW-DF2 put the 7 from the gas 0.56 eV (77%) too low, the 5 splittings on the surface 0.29 eV (31%) too low and the 3 recombinations 0.28 eV (22%) too high. In rev-vdW-DF2, 29 differences between them of over 0.2 eV (0.87 on average) were 58% off, and 86% had the right sign. So rev-vdW-DF2 missed our pass mark (0.2 eV and 25%, with differences under 50% off and 85% right in sign). RPBE met it. Trends between faces are barely tested. No measured case had a halogen, a precursor or a large ligand, or was on Mo or a silicide.", "In all 26 whole reactions that were checked against tabulated enthalpies (of metal halides, carbonyls and RuO₄), all four methods put the way from the gaseous precursor to the film too far uphill, by a mean 1.6 to 1.9 eV a molecule (47% to 57% of the mean size). Their spread doesn't show this error, and how it's shared among the steps is unknown.", "That check is of clean faces. Among spectators only two values were checked, water's binding among O on Ru and CO's barrier to burning among O on Rh (with 0.44 of a layer, against the measured 0.5), and the mean absolute error was 0.18 eV (20% of the mean size) in rev-vdW-DF2, 0.33 (37%) in r²SCAN+rVV10, 0.18 (21%) in optB88-vdW and 0.27 (30%) in RPBE. These are too few for a pass.", "A lower arrangement may exist. A fragment that is no step's reactant has seldom had such a start.", "Of 161 random states and tops on covered faces, a search twice as long from another seed found one lower by over 0.1 eV for 29 (18%), by 1.12 eV at most, and only a higher one for 25. It found one for 1 of the 2 that had none.", "In 14 random cases with no spin in the narrower cells, VASP's r²SCAN+rVV10 gave the saddles' heights over their two ends within 0.008 eV of this program's on average (1.0% of their mean size), and 0.04 eV at worst."], "outcome": "On the lowest proposed path DFT couldn't converge this step's saddle, so the barrier is only an estimate, which may be too high or too low. The top is no stationary point: DFT relaxed it with its reacting coordinates held where PET-MAD's path was highest, and with springs on any other bond within the adsorbate that was about to part. ", "in_rev-vdW-DF2": {"apart": {"Ni(acac)2*": "Ni to 1 Ni and 3 Si; C to 1 Si (×2); O to 1 Si (×2)", "H*": "H to 1 Si"}, "at_the_top": {"bonds_to_the_slab_Å": {"Ni1–Ni(s)": [2.32, 2.46], "Ni1–Si(s)": [2.33, 2.41], "O7–Si(s)": [1.69], "C10–Si(s)": [2.03], "O15–Si(s)": [1.71], "C22–Si(s)": [2.22], "H30–Si(s)": [1.53]}, "own_bonds_Å": {"C2–C6": 1.5, "C6–O7": 1.37, "C6–C8": 1.35, "C8–C10": 1.49, "C10–C11": 1.53, "C10–O15": 1.45, "C16–C20": 1.5, "Ni1–O21": 1.98, "C20–C22": 1.47, "C22–C24": 1.47, "C24–C25": 1.5, "Ni1–O29": 1.98, "C24–O29": 1.26}, "bader_charge_e": -2.79, "bader_charges_e": {"Ni1": 0.35, "C2": 0.03, "C6": 0.49, "O7": -1.36, "C8": -0.03, "C10": -0.02, "C11": 0.02, "O15": -1.27, "C16": 0.0, "C20": 0.84, "O21": -1.1, "C22": -0.35, "C24": 0.84, "C25": 0.0, "O29": -1.09}, "work_function_eV": {"the_layer_alone": 4.91, "with_it": 4.09}, "to_the_nearest_spectators_Å": ["H23–H(l) 1.79", "H13–H(l) 2.29", "H30–H(l) 2.73"]}}, "notes": ["Ni(acac)2* is bound differently on the clean face (Ni to 1 Si; C to 1 Si; O to 1 Si (×2)), so the two faces' values are of unlike states.", "Some of the clean face's values are from a cell of another width.", "The clean face's top is no saddle."], "run_times": ["a search for a fragment's layers with the learned potential PET-MAD (157 atoms): 5,716 s on 16 vCPUs (Intel Xeon).", "anneals by molecular dynamics, and relaxations with a learned potential, and not DFT (124 atoms): 100 s on one shared H100.", "relaxations with a learned potential, and not DFT (124 atoms): 1 s on one shared H100.", "rev-vdW-DF2 relaxation of a slab in our DFT code, 4 runs (124 atoms): 77 to 171 s each on 16 vCPUs (AMD EPYC, Intel Xeon).", "rev-vdW-DF2 single point on a slab in our DFT code, with a search for lower electronic states, 3 runs (124 atoms): 57 to 465 s each on 16 vCPUs (AMD EPYC, Intel Xeon).", "a search for a fragment's poses with the learned potential PET-MAD (149 atoms): 3,573 s on 16 vCPUs (AMD EPYC).", "a search for a step's saddles with the learned potential PET-MAD, 3 runs (150 to 154 atoms): 5,233 to 8,612 s each on 16 vCPUs (AMD EPYC, Intel Xeon).", "a search for a fragment's poses among spectators with the learned potential PET-MAD (153 atoms): 1,993 s on 16 vCPUs (Intel Xeon).", "rev-vdW-DF2 search for a saddle and its ends in our DFT code, with the learned potential PET-MAD choosing the steps, 2 runs (154 atoms): 6,271 to 8,058 s each on 16 vCPUs (AMD EPYC).", "r²SCAN+rVV10 single point on a slab in our DFT code, with a search for lower electronic states, 2 runs (124 to 154 atoms): 301 to 1,179 s each on 16 vCPUs (Intel Xeon).", "optB88-vdW single point on a slab in our DFT code, with a search for lower electronic states, 2 runs (124 to 154 atoms): 85 to 98 s each on 16 vCPUs (AMD EPYC).", "RPBE single point on a slab in our DFT code, with a search for lower electronic states, 2 runs (124 to 154 atoms): 105 to 138 s each on 16 vCPUs (AMD EPYC, Intel Xeon).", "a run of our DFT code that needed more memory (154 atoms): 367 s on 16 vCPUs (AMD EPYC).", "rev-vdW-DF2 single point on a slab in our DFT code, with a search for lower electronic states (154 atoms): 396 s on 32 vCPUs (AMD EPYC).", "rev-vdW-DF2 force constants of an adsorbate by finite differences in our DFT code, 5 runs (154 atoms): 1,023 to 1,685 s each on 16 vCPUs (AMD EPYC, Intel Xeon)."]}